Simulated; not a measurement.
{"formula": "Cu3CrO6", "space_group": "R3", "property": "Bader charges", "method": {"name": "r²SCAN+U (U = 3 eV on Cu and 1 eV on Cr), with Bader's analysis of the density", "program": "our DFT code", "known_error": "In our tests on over 100 crystals, our DFT code's and VASP's mean charges of an element differed by 0.01 e in the median, and by about 0.3 e at most, in perchlorates, where our DFT code's match a calculation with all the electrons."}, "notes": ["Sites are numbered by element in the order of the structure's list, and are given only where an element's atoms differ by 0.05 e or more.", "A Bader charge is not an oxidation state: in a salt it's usually smaller, and in an alloy it also counts how the atoms share the space.", "Our own script averages the atoms' charges, and gives any maximum of the density on a bond between two like atoms of a non-metal or metalloid to those atoms.", "The remaining notes are on the crystal's structure and ground state.", "In our tests on ten oxides and oxychlorides of divalent Cu, the gap in r²SCAN with a U missed measured ones by 0.4 eV on average, and was from 1.0 too narrow to 0.4 too wide.", "r²SCAN+U can choose the wrong magnetic order, or give one to a crystal that really has none.", "With a U, an order of the d orbitals can distort a crystal far more than it really does."], "structure": {"cell": {"a": 8.627, "c": 9.063}, "sites": [["Cu", "9b", 0.0278, 0.7478, 0], ["Cu", "9b", 0.0736, 0.3748, 0.2743], ["Cr", "3a", 0, 0, 0.2955], ["Cr", "3a", 0, 0, 0.793], ["O", "9b", 0.0094, 0.1974, 0.4204], ["O", "9b", 0.0166, 0.1839, 0.9249], ["O", "9b", 0.1643, 0.6806, 0.8637], ["O", "9b", 0.1691, 0.6917, 0.3443]], "relaxed_in": "r²SCAN+U (U = 3 eV on Cu and 1 eV on Cr)", "starting_structure": "a calculated one from the Alexandria database"}, "values": {"mean_charges_e": {"Cu": 1.27, "Cr": 2.14, "O": -0.99}, "charges_of_unlike_sites_e": {"Cr1": 2.17, "Cr2": 2.1, "O1": -0.97, "O2": -1.03, "O3": -0.97, "O4": -1.0}, "mean_basin_volumes_Å3": {"Cu": 8.8, "Cr": 6.5, "O": 10.7}}, "ground_state": {"method": "r²SCAN+U", "program": "our DFT code", "energy_above_hull_meV_per_atom": 223, "magnetic_order": "antiferromagnetic"}, "notes_on_the_results": {"notes": ["The remaining notes are on the crystal's structure and ground state.", "The crystal's relaxation began in space group R-3 with 20 atoms in the primitive cell, and didn't keep that symmetry."]}, "run_times": {"this_property": ["Our DFT code, r²SCAN+U single point with Bader charges (40 atoms, 324 k-points, spin-polarised): 9.3 min on 16 vCPUs (AMD EPYC)."]}}